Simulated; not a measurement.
{"material": "amorphous Ta₇₅La₁₉Zn₆ oxide", "nominal_atomic_percent": {"La": 5.9, "O": 68.94, "Ta": 23.29, "Zn": 1.86}, "how_its_cells_were_made": "The learned potential PET-MAD-S 1.6 cooled 6 melts of about 103 atoms (starting temperature 4200 to 4500 K) at 92 to 98 K/ps, with its pressure corrected to DFT's, to 45% of their starting temperature, and then to 300 K in a few ps. VASP, in r²SCAN+rVV10 without spin, then relaxed each glass's atoms and volume at 0 K. Springs kept the hot anions from pairing. So fast a quench leaves more disorder than a real glass has, and the composition may really crystallise or unmix.", "cell": "Number 2 of 5. One cell's values scatter about the glass's.", "atoms_in_the_cell": {"La": 6, "O": 71, "Ta": 24, "Zn": 2}, "structure": {"method": "A learned potential's quench, last relaxed in r²SCAN+rVV10 by our DFT code.", "cubic_cell_side_angstrom": 11.395, "positions_angstrom": {"La": [[5.66, 0.34, 0.47], [2.12, 9.41, 6.31], [8.13, 9.85, 2.69], [7.06, 5.97, 9.14], [0.46, 3.68, 5.9], [10.84, 6.11, 8.95]], "O": [[3.38, 0.08, 1.17], [2.47, 4.44, 5.36], [5.43, 4.53, 9.97], [7.92, 4.94, 0.16], [6.48, 9.63, 4.36], [0.53, 10.28, 4.06], [4.56, 2.4, 0.15], [4.64, 9.47, 10.64], [8.96, 7.31, 10.05], [1.34, 7.81, 2.79], [6.31, 1.88, 8.3], [3.98, 0.37, 6.24], [6.69, 8.43, 8.79], [10.47, 5.64, 6.49], [0.74, 1.36, 2.44], [5.57, 4.99, 5.07], [10.27, 4.53, 1.19], [2.88, 2.51, 8.09], [2.61, 7.28, 5.59], [9.99, 0.91, 9.6], [7.78, 5.41, 3.18], [4.08, 5.68, 7.34], [0.17, 2.17, 7.91], [1.96, 2.93, 1.06], [9.35, 8.81, 4.43], [1.61, 7.18, 8.49], [6.31, 7.33, 2.81], [6.86, 11.03, 9.79], [3.94, 9.05, 7.77], [6.14, 7.15, 0.07], [6.74, 0.99, 5.17], [2.72, 4.35, 10.07], [8.02, 2.18, 10.56], [1.23, 1.53, 5.09], [8.86, 10.89, 8.01], [1.29, 4.64, 8.08], [3.61, 5.85, 3.38], [9.44, 0.66, 3.33], [8.62, 2.0, 7.47], [4.0, 10.02, 4.37], [7.97, 3.17, 4.81], [10.83, 3.3, 3.63], [6.21, 10.5, 7.1], [8.32, 2.94, 1.89], [3.26, 6.03, 0.55], [11.37, 7.02, 11.25], [10.52, 2.06, 0.59], [1.74, 1.44, 10.3], [11.28, 3.74, 10.29], [10.37, 9.05, 1.9], [4.01, 6.96, 9.78], [9.1, 4.51, 9.46], [9.72, 7.97, 7.63], [5.49, 4.88, 1.36], [10.01, 9.7, 10.52], [10.44, 6.61, 3.85], [8.6, 11.22, 0.78], [6.68, 0.79, 2.57], [1.14, 4.96, 2.36], [7.92, 6.87, 5.78], [5.2, 2.8, 6.4], [8.48, 7.4, 1.31], [0.51, 11.03, 0.55], [10.24, 0.82, 5.73], [5.11, 7.49, 4.88], [7.28, 4.55, 7.29], [5.79, 9.7, 1.85], [4.45, 0.18, 8.96], [3.72, 8.11, 1.84], [0.41, 10.66, 7.54], [0.14, 8.23, 5.55]], "Ta": [[9.28, 3.6, 11.09], [0.22, 3.29, 1.87], [7.88, 1.02, 9.03], [5.61, 10.97, 5.43], [3.68, 5.81, 5.4], [9.91, 8.04, 0.14], [7.12, 2.92, 6.53], [4.94, 8.81, 3.26], [4.33, 4.18, 11.34], [10.18, 0.12, 11.32], [10.5, 0.5, 7.55], [11.37, 0.66, 4.13], [7.07, 5.99, 1.45], [2.83, 5.86, 8.69], [11.11, 8.44, 3.58], [6.64, 6.35, 4.54], [1.88, 0.97, 0.77], [7.98, 1.89, 3.31], [1.29, 2.99, 9.28], [9.85, 7.32, 5.92], [5.3, 9.77, 8.72], [4.43, 7.79, 0.02], [4.38, 1.58, 7.65], [2.35, 6.35, 2.2]], "Zn": [[8.58, 9.09, 8.79], [9.71, 4.99, 3.11]]}}, "density": {"method": "The volume that VASP's r²SCAN+rVV10 gave after the learned potential's quench.", "known_error": "It was 4% from the measured density (root mean square) in 45 oxide glasses and dense films.", "g_per_cm3": 7.23}, "thermal_conductivity": {"method": "Calculated by the harmonic theory of Allen and Feldman, in r²SCAN+rVV10 without spin, by our plane-wave PAW DFT code. That relaxed the cell's atoms again at its volume, to 0.003 eV/Å, and found its force constants by perturbation theory, at 500 eV and Γ. They were interpolated to 4×4×4 wavevectors, with the long-ranged forces of the Born charges. A mode's diffusivity sums its couplings to the others by the heat flux, and we gave that sum's delta function a Gaussian's standard deviation of 0.99 meV, which is four spacings of the lower half of the modes. The modes have Bose–Einstein statistics, and the structure is frozen at every temperature. Anharmonicity, the long free paths of sound waves, any electrons' heat and a film's interfaces are left out.", "known_error": "It usually reads low, and it failed its check on films. For about 55 bulk oxide glasses at room temperature, it gave a median 0.8 of the measured value, and 0.65 to 1.1 for eight in ten. About a quarter of those were measured as diffusivities, which we multiplied by our own heat capacities. For 19 oxide and nitride films the median was 0.8 too, but that range was 0.5 to 1.6, and it predicted the changes between one laboratory's films no better than assuming none. In–Zn and In–Ga–Zn oxides read 0.45 to 0.75, and no oxide of Hf or Zr could be checked. Other temperatures are nearly unchecked, and the cold values can be much lower still, as Si₃N₄'s was at 100 K.", "cautions": ["Some of these results are doubtful; see the notes after them."], "at_300_k_w_per_m_k": 0.612, "along_x_y_and_z_at_300_k_w_per_m_k": [0.607, 0.571, 0.657], "by_temperature_w_per_m_k": {"100 K": 0.344, "150 K": 0.445, "200 K": 0.518, "250 K": 0.572, "300 K": 0.612, "400 K": 0.665, "500 K": 0.696, "600 K": 0.715}, "notes_on_the_results": {"cautions": ["In this cell, some interpolated modes away from Γ are imaginary, and are left out."]}}, "dielectric_response": {"method": "Perturbation theory in r²SCAN+rVV10 by our DFT code, on a shifted 2×2×2 mesh, with the ions' part from the harmonic modes at Γ. One soft mode can dominate that part in a cell.", "known_error": "These weren't themselves checked against measurements. In 356 oxide cells both constants were a median 2% above those of a method in VASP, whose static constant erred by about 25% against measured oxides. That one was 1.6 to 1.8 times too high for five of nine films with much La or Zr, and only 0.4 to 0.6 of the four highest measured constants, those of Nb₂O₅, SrTa₂O₆, LaLuO₃ and a bismuth borate.", "electronic_dielectric_constant": 4.05, "static_dielectric_constant": 16.6, "mean_born_charges_e": {"La": 4.54, "O": -2.35, "Ta": 5.61, "Zn": 2.43}}, "notes_on_the_results": {"remarks": ["One melt gave no relaxation. The relaxation stalled."]}, "run_times": ["r²SCAN+rVV10 relaxation, perturbation theory with a field and Allen–Feldman sums in our DFT code (103 atoms): 698 s on 16 vCPUs (AMD EPYC)."]}